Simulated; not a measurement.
{"formula": "Ba3Cu2Al2F16", "space_group": "P2_1", "property": "Bader charges", "method": {"name": "r²SCAN+U (U = 3 eV on Cu), with Bader's analysis of the density", "program": "our DFT code", "known_error": "In our tests on over 100 crystals, our DFT code's and VASP's mean charges of an element differed by 0.01 e in the median, and by about 0.3 e at most, in perchlorates, where our DFT code's match a calculation with all the electrons."}, "notes": ["Sites are numbered by element in the order of the structure's list, and are given only where an element's atoms differ by 0.05 e or more.", "A Bader charge is not an oxidation state: in a salt it's usually smaller, and in an alloy it also counts how the atoms share the space.", "Our own script averages the atoms' charges, and gives any maximum of the density on a bond between two like atoms of a non-metal or metalloid to those atoms.", "The remaining notes are on the crystal's structure and ground state.", "In our tests on five chlorides and bromides, the gap in r²SCAN with a U was up to 1.5 eV too narrow. We have tested no fluoride, whose gap may be several eV too narrow.", "r²SCAN+U can choose the wrong magnetic order, or give one to a crystal that really has none."], "caution": "The crystal's structure or ground state is in some doubt; see the notes after the results.", "values": {"mean_charges_e": {"Ba": 1.77, "Cu": 1.43, "Al": 2.63, "F": -0.84}, "charges_of_unlike_sites_e": {"F1": -0.83, "F2": -0.77, "F3": -0.88, "F4": -0.88, "F5": -0.87, "F6": -0.88, "F7": -0.88, "F8": -0.88, "F9": -0.86, "F10": -0.88, "F11": -0.77, "F12": -0.75, "F13": -0.88, "F14": -0.75, "F15": -0.9, "F16": -0.77}, "mean_basin_volumes_Å3": {"Ba": 23.4, "Cu": 9.1, "Al": 3.0, "F": 13.4}}, "structure": {"cell": {"a": 7.326, "b": 5.303, "c": 16.005, "beta": 96.42}, "sites": [["Ba", "2a", 0.1661, 0, 0.1146], ["Ba", "2a", 0.2541, 0.0698, 0.5303], ["Ba", "2a", 0.311, 0.02, 0.8164], ["Cu", "2a", 0.2158, 0.5485, 0.304], ["Cu", "2a", 0.4382, 0.0743, 0.3294], ["Al", "2a", 0.0796, 0.5803, 0.6596], ["Al", "2a", 0.33, 0.5267, 0.9754], ["F", "2a", 0.0323, 0.3857, 0.366], ["F", "2a", 0.0516, 0.6317, 0.2093], ["F", "2a", 0.0572, 0.6322, 0.7677], ["F", "2a", 0.1007, 0.5567, 0.5469], ["F", "2a", 0.1405, 0.9279, 0.3611], ["F", "2a", 0.1426, 0.7358, 0.9472], ["F", "2a", 0.186, 0.2587, 0.9554], ["F", "2a", 0.2073, 0.2973, 0.678], ["F", "2a", 0.2939, 0.7608, 0.6709], ["F", "2a", 0.3012, 0.5348, 0.0838], ["F", "2a", 0.3633, 0.2572, 0.2316], ["F", "2a", 0.3885, 0.3974, 0.3898], ["F", "2a", 0.4014, 0.5184, 0.8727], ["F", "2a", 0.4077, 0.7639, 0.2622], ["F", "2a", 0.4687, 0.8228, 0.9931], ["F", "2a", 0.498, 0.4208, 0.5671]], "relaxed_in": "r²SCAN+U (U = 3 eV on Cu)", "starting_structure": "a measured one from the Crystallography Open Database"}, "ground_state": {"method": "r²SCAN+U", "program": "our DFT code", "energy_above_hull_meV_per_atom": 0, "magnetic_order": "ferrimagnetic", "kind_of_order_is_decided_in_this_method": false}, "notes_on_the_results": {"notes": ["The remaining notes are on the crystal's structure and ground state.", "The magnetic order is undecided, since the lowest states are too close to rank with confidence. Its opposed Cu moments are equal, as in an antiferromagnet, and it counts as ferrimagnetic only because no symmetry relates their sites."]}, "run_times": {"this_property": ["Our DFT code, r²SCAN+U single point with Bader charges (46 atoms, 60 k-points, spin-polarised): 3.1 min on 16 vCPUs (AMD EPYC)."]}}